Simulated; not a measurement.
{"formula": "RbRa2IrO6", "space_group": "P2_1/c", "property": "relaxed structure and formation energy", "method": {"name": "r²SCAN", "program": "Our DFT code, and our DFT code for spin–orbit coupling, in r²SCAN's locally collinear form", "known_error": "On oxides and halides in our tests, it missed measured formation enthalpies by 0.07 eV per atom and volumes by 1% on average."}, "notes": ["A learned potential took the relaxation's first steps, and DFT finished it. No distortion of lower symmetry was looked for, except any that an order of spins or orbitals brings, so the crystal may be unstable against one.", "The values with spin–orbit coupling rest on a further run, with no atom moved and the spins started along c. All the others leave it out. In our tests on six compounds, our DFT code and VASP differed by 0.01 eV per atom on average in the coupling's effect on the formation energy.", "The hull is built from a list of measured and predicted phases of these elements, in the same method. Most of those were relaxed by a learned potential and then loosely by DFT, which in a few left the potential's cell as it was.", "In our tests the cohesive energies of 22 transition metals missed by 0.4 eV per atom on average, and a compound carries its elements' errors in proportion.", "A label such as O1 counts that element's sites, in the structure's order.", "The formation energy is relative to bcc Rb, bcc Ra, fcc Ir and O₂ molecules.", "Our list of phases has no other structure of this formula, so none was compared.", "Nearly all the compounds of Ra from which the hull is built are copies of like elements' compounds, so a missing competing phase is likelier than usual.", "Radium has no stable isotope, so this crystal is radioactive.", "Its two gaps alone don't show whether spin–orbit coupling has inverted the bands.", "Without a U, r²SCAN can turn an insulating oxide or halide with moments into a metal.", "The magnetic orders were compared without spin–orbit coupling, which is strong on Ir, and can change which is lowest.", "r²SCAN can give a metal moments that are too large, or that the real one lacks, and can choose the wrong order."], "caution": "Some of these results are doubtful; see the notes after them.", "values": {"formation_energy_eV_per_atom": -1.802, "energy_above_hull_meV_per_atom": 15, "cohesive_energy_eV_per_atom": 4.59, "band_gap_eV": 0.0, "states_at_fermi_level_per_eV_per_atom": 0.33, "unenhanced_sommerfeld_coefficient_mJ_per_K2_per_mol_of_atoms": 0.78, "density_g_per_cm3": 7.72, "volume_Å3_per_atom": 17.75, "magnetic_order": "antiferromagnetic", "kind_of_order_is_decided_in_this_method": true, "net_moment_μB_per_formula_unit": 0.0, "formation_energy_with_spin_orbit_eV_per_atom": -1.814, "band_gap_with_spin_orbit_eV": 0.09, "dimensions_of_bonding": 3, "is_polar": false, "nearest_neighbours_Å": {"Ir–O": 1.9, "Rb–O": 2.67, "Ra–O": 2.72}, "neighbours": {"Rb": "6 O (2 at 2.67, 2 at 2.69 and 2 at 2.74 Å) [RbO₆ octahedron, angles 85 to 95°]", "Ra": "8 O at 2.72 to 3.16 Å [1 more O at 3.54 Å]", "Ir": "6 O (4 at 1.90 and 2 at 1.91 Å) [IrO₆ octahedron]", "O1": "1 Ir at 1.91 Å, 1 Rb at 2.69 Å and 3 Ra (1 at 2.72, 1 at 3.05 and 1 at 3.09 Å)", "O2": "1 Ir at 1.90 Å, 1 Rb at 2.74 Å and 3 Ra (1 at 2.82, 1 at 2.98 and 1 at 3.16 Å)", "O3": "1 Ir at 1.90 Å, 1 Rb at 2.67 Å and 2 Ra at 2.76 and 2.77 Å"}, "shortest_distances_of_other_pairs_Å": {"Rb–Ra": 3.65, "Ra–Ir": 3.67}, "lowest_mixture_of_other_formulas": [{"formula": "Ra3IrO6", "space_group": "C2/m", "share_of_atoms": 0.333, "formation_energy_eV_per_atom": -2.11, "structure_is_by_analogy": true}, {"formula": "Rb3IrO5", "space_group": "P3_121", "share_of_atoms": 0.3, "formation_energy_eV_per_atom": -1.299, "structure_is_by_analogy": true}, {"formula": "Ra2IrO5", "space_group": "Pnma", "share_of_atoms": 0.267, "formation_energy_eV_per_atom": -1.979, "structure_is_by_analogy": true}, {"formula": "RaO2", "space_group": "I4/mmm", "share_of_atoms": 0.1, "formation_energy_eV_per_atom": -1.966, "structure_is_by_analogy": true}], "energy_above_that_mixture_meV_per_atom": 15}, "structure": {"cell": {"a": 6.154, "b": 6.485, "c": 10.847, "beta": 124.91}, "sites": [["Rb", "2a", 0, 0, 0], ["Ra", "4e", 0.2352, 0.0519, 0.7474], ["Ir", "2d", 0.5, 0, 0.5], ["O", "4e", 0.2075, 0.1585, 0.4647], ["O", "4e", 0.2975, 0.7451, 0.95], ["O", "4e", 0.3718, 0.0365, 0.295]], "relaxed_in": "r²SCAN", "before_relaxation": {"source": "a guess, made by putting other elements into another crystal's structure, with its cell estimated from like compounds, by learned potentials and a fit to DFT's volumes", "space_group": "P2_1/c", "cell": {"a": 6.121, "b": 6.521, "c": 10.702, "beta": 124.49}, "sites": [["Rb", "2a", 0, 0, 0], ["Ra", "4e", 0.2359, 0.0385, 0.7445], ["Ir", "2d", 0.5, 0, 0.5], ["O", "4e", 0.2099, 0.1607, 0.4727], ["O", "4e", 0.2752, 0.7415, 0.9342], ["O", "4e", 0.3803, 0.0568, 0.2937]]}}, "notes_on_the_results": {"notes": ["The states at the Fermi level are averaged over about 0.1 eV. Its bands overlap so little that this average may be what gives it most of them, so they and the Sommerfeld coefficient are only rough.", "Through its 8 O, Ra shares a face with 1 Ir, edges with 4 Ra and 2 Ir, and corners with 6 Ra and 1 Ir. Through its 6 O, Ir shares faces with 2 Ra, edges with 4 Ra, and corners with 2 Ra. That count leaves out Rb.", "The relaxed crystal is itself among the listed phases, one built by analogy with a form of RbBa₂IrO₆.", "Any gap is under 0.05 eV, as the valence and conduction bands touch or nearly do. They are at most 0.03 eV apart.", "The run with the coupling has a gap of 0.09 eV, and the ground state has none without it, where one under 0.05 eV counts as none. The spins' common axis was held where it started, and another may be lower in energy.", "With spin–orbit coupling, Ir's spin density can point many ways within each atom, and r²SCAN has no unique form for that. The run with it takes the locally collinear form, which follows the spin's direction at each point. The gap and Ir's spin can depend strongly on that choice, and on the code. The projected form, which is our DFT code's default and takes only the spin along one axis, tends to give narrower gaps, and the multicollinear form wider ones. None is known to be the most accurate. We haven't tested this form's energies or densities of states against another code."]}, "run_times": {"relaxation_and_ground_state": ["The learned potential PET-MAD, first guess at the structure, which DFT may not use (20 atoms): 14 s on 4 vCPUs (Intel Xeon).", "Our DFT code, r²SCAN single point, 2 runs (20 atoms): 39 s (72 k-points, light settings) and 2.2 min (36 k-points, spin-polarised) on 4 vCPUs (Intel Xeon).", "Our DFT code, r²SCAN single point, 13 runs (spin-polarised): from 15 s (20 atoms, 72 k-points, light settings) to 3.0 min (20 atoms, 240 k-points) on 16 vCPUs, summing to 19 min.", "Our DFT code, r²SCAN relaxation (20 atoms, 120 k-points, spin-polarised, 9 steps): 11 min on 16 vCPUs (Intel Xeon).", "Our DFT code, r²SCAN single point with band energies (40 atoms, 120 k-points, bands at 117 k-points, spin-polarised): 8.0 min on 16 vCPUs (Intel Xeon).", "Our DFT code, r²SCAN single point (40 atoms, 45 k-points, with the density of states on a finer mesh, spin-polarised): 2.2 min on 16 vCPUs (Intel Xeon).", "Our DFT code, r²SCAN+SOC single point (40 atoms, 45 k-points, with the density of states on a finer mesh): 49 min on 16 vCPUs (Intel Xeon).", "Our DFT code, r²SCAN+SOC single point with band energies (40 atoms, 45 k-points, bands at 14 k-points, with a search for the band edges over many further k-points): 9.7 min on 16 vCPUs (Intel Xeon).", "Together these used 27 vCPU-hours."]}}